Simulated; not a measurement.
{"formula": "Ba2PuO3", "space_group": "Cmc2_1", "property": "relaxed structure and formation energy", "method": {"name": "r²SCAN", "program": "dft", "known_error": "On compounds of Pa to Cm in our tests, with or without rVV10, it missed over 50 measured formation enthalpies by 0.07 to 0.08 eV per atom and 147 volumes by 2.2% on average."}, "notes": ["A learned potential took the relaxation's first steps, and DFT finished it. No distortion of lower symmetry was looked for, except any that an order of spins or orbitals brings, so the crystal may be unstable against one.", "The values with spin–orbit coupling rest on a further run, with no atom moved and the spins started along c. All the others leave it out. With Pa to Cm we haven't tested the coupling's effect on the formation energy against measurement, and it can differ much between functionals and between programs.", "The hull is built from a list of measured and predicted phases of these elements, in the same method. Most of those were relaxed by a learned potential and then loosely by DFT, which in a few left the potential's cell as it was.", "In our tests the cohesive energies of Th to Cm missed by up to 1 eV per atom.", "The density takes Pu's mass number as 244.", "A label such as O1 counts that element's sites, in the structure's order.", "The formation energy is relative to bcc Ba, distorted δ-Pu (not its usual form, antiferromagnetic in r²SCAN, unlike the real metal) and O₂ molecules.", "Our list of phases has no other structure of this formula, so none was compared.", "A partly filled 5f shell has several states in r²SCAN, and a calculation can end in one that is up to 0.1 eV per atom above the lowest, with another gap and another ranking of the magnetic orders.", "The moments on plutonium are the spins alone, without the orbital moment, which opposes the spin and is usually as large or larger. The real moments on plutonium, and their order, may be quite different, or they may vanish. With five 5f electrons plutonium's real moment is about 1 μB at most, and with six it is zero, so a larger spin here doesn't mean a larger real moment.", "Plutonium has no stable isotope, so this crystal is radioactive.", "Its gap is called direct or indirect in the zone of the magnetic cell, which is twice as large as the crystal's primitive cell and folds its bands. r²SCAN puts the filled 5f levels of plutonium too high and the empty ones too low, so the real gap may be much wider than r²SCAN's, as it was by 1.5 to 2 eV in our tests of three dioxides.", "With spin–orbit coupling a gap in r²SCAN is usually too narrow, so it needn't be nearer the real one than the gap without.", "r²SCAN can choose the wrong magnetic order, or give one to a crystal that really has none."], "structure": {"cell": {"a": 13.368, "b": 6.874, "c": 6.035}, "sites": [["Ba", "8b", 0.1571, 0.1852, 0], ["Pu", "4a", 0, 0.3032, 0.4912], ["O", "4a", 0, 0.3952, 0.1398], ["O", "8b", 0.1599, 0.195, 0.5453]], "relaxed_in": "r²SCAN", "before_relaxation": {"source": "a calculated one from the Alexandria database", "space_group": "Cmc2_1", "cell": {"a": 12.77, "b": 7.38, "c": 6.081}, "sites": [["Ba", "8b", 0.1607, 0.1738, 0], ["Pu", "4a", 0, 0.3368, 0.4978], ["O", "4a", 0, 0.3765, 0.1401], ["O", "8b", 0.1507, 0.1825, 0.5352]]}}, "values": {"formation_energy_eV_per_atom": -2.763, "energy_above_hull_meV_per_atom": 61, "cohesive_energy_eV_per_atom": 5.4, "band_gap_eV": 0.5, "gap_is_direct": true, "least_direct_gap_eV": 0.5, "density_g_per_cm3": 6.79, "volume_Å3_per_atom": 23.11, "magnetic_order": "antiferromagnetic", "kind_of_order_is_decided_in_this_method": true, "net_moment_μB_per_formula_unit": 0.0, "formation_energy_with_spin_orbit_eV_per_atom": -2.758, "band_gap_with_spin_orbit_eV": 0.39, "dimensions_of_bonding": 3, "is_polar": true, "nearest_neighbours_Å": {"Pu–O": 2.21, "Ba–O": 2.6}, "neighbours": {"Ba": "5 O (4 at 2.60 to 2.75 and 1 at 3.29 Å) [distorted BaO₅ trigonal bipyramid]", "Pu": "4 O (1 at 2.21, 1 at 2.26 and 2 at 2.29 Å) [PuO₄, with angles of 97, 103, 104 and 138°]", "O1": "2 Pu at 2.21 and 2.26 Å (130° apart) and 2 Ba at 2.68 Å", "O2": "1 Pu at 2.29 Å and 4 Ba (3 at 2.60 to 2.75 and 1 at 3.29 Å)"}, "shortest_distances_of_other_pairs_Å": {"Ba–Pu": 3.72, "Ba–Ba": 3.95}, "lowest_mixture_of_other_formulas": [{"formula": "BaPu2O4", "space_group": "Pnma", "share_of_atoms": 0.583, "formation_energy_eV_per_atom": -3.256, "structure_is_by_analogy": true}, {"formula": "Ba2O", "space_group": "Ibam", "share_of_atoms": 0.25, "formation_energy_eV_per_atom": -1.86, "structure_is_from": "our own calculations"}, {"formula": "BaO", "space_group": "Fm-3m", "share_of_atoms": 0.167, "formation_energy_eV_per_atom": -2.759, "structure_is_from": "the Materials Project"}], "energy_above_that_mixture_meV_per_atom": 61}, "notes_on_the_results": {"notes": ["Through its 5 O, Ba shares edges with 4 Ba and 1 Pu, and corners with 5 Ba (Ba–O–Ba 103 to 177°) and 4 Pu. Through its 4 O, Pu shares edges with 2 Ba, and corners with 8 Ba and 2 Pu (Pu–O–Pu 130°).", "Spin–orbit coupling changes the gap by at most a third, and on average narrows the direct gaps by under a third of the least one, so the bands are taken not to be inverted by it."]}, "run_times": {"relaxation_and_ground_state": ["The learned potential PET-OMat, first guess at the structure, which DFT may not use (12 atoms): 13 s on 4 vCPUs (Intel Xeon).", "r²SCAN single point, 7 runs (12 atoms, spin-polarised): from 79 s (36 k-points) to 6.8 min (96 k-points, light settings) on 4 vCPUs (Intel Xeon), summing to 19 min.", "r²SCAN single point, 15 runs (spin-polarised): from 27 s (12 atoms, 96 k-points, light settings) to 7.5 min (24 atoms, 96 k-points, light settings) on 16 vCPUs (Intel Xeon), summing to 33 min.", "r²SCAN relaxation, 3 runs (spin-polarised): from 1.9 min (12 atoms, 160 k-points, 2 steps) to 10 min (24 atoms, 36 k-points, 10 steps) on 16 vCPUs (Intel Xeon), summing to 19 min.", "r²SCAN single point with band energies, 3 runs (24 atoms, spin-polarised): from 60 s (24 k-points, bands at 12 k-points) to 4.6 min (80 k-points, bands at 103 k-points) on 16 vCPUs (Intel Xeon), summing to 8.8 min.", "r²SCAN+SOC single point with band energies, 2 runs (24 atoms, 24 k-points): 10 min (bands at 12 k-points) and 72 min (with a search for the band edges over many further k-points) on 16 vCPUs (Intel Xeon).", "Together these used 40 vCPU-hours."]}}